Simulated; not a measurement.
{"formula": "Mn2GaN", "space_group": "P6_3/mmc", "property": "electric field gradients and quadrupole couplings", "method": {"name": "r²SCAN", "program": "dft", "known_error": "In our tests on 74 crystals, none a known magnet or with a U, 83 quadrupole couplings lay typically 10% from the measured ones, but small ones can be far off, and in four salts with nearly degenerate d orbitals Fe's Mössbauer splittings were mostly 1.6 to 3 times too large."}, "notes": ["The gradients are for atoms at rest. Vzz is the tensor's principal value of largest size. A coupling is the size of eQVzz/h, for the isotope's tabulated quadrupole moment Q (Stone, IAEA, INDC(NDS)-0833, 2021).", "The gradients are those of the magnetic state, whose order, uneven filling of the orbitals or slight distortion can give a site a gradient or an asymmetry that the structure's symmetry forbids. Where it makes a site's atoms differ, the largest is given. An NQR line leaves out the hyperfine field of that order, which would split it.", "The remaining notes are on the crystal's structure and ground state.", "r²SCAN can give a metal moments that are too large, or that the real one lacks, and can choose the wrong order.", "r²SCAN's large moments on Mn made several metals' volumes over 5% too large in our tests."], "caution": "Some of these results are doubtful; see the notes after them.", "structure": {"cell": {"a": 2.925, "c": 12.942}, "sites": [["Mn", "4f", "1/3", "2/3", 0.5879], ["Ga", "2c", "1/3", "2/3", 0.25], ["N", "2a", 0, 0, 0]], "relaxed_in": "r²SCAN", "starting_structure": "a calculated one from the Open Quantum Materials Database"}, "values": {"sites": {"Mn": {"Vzz_1e21_V_per_m2": -0.81, "asymmetry": 0.86, "isotope": "55Mn", "quadrupole_coupling_size_MHz": 6.44, "highest_NQR_line_MHz": 1.74}, "Ga": {"Vzz_1e21_V_per_m2": -11.4, "asymmetry": 0.24, "Vzz_axis": "along c", "isotope": "69Ga", "quadrupole_coupling_size_MHz": 47.3, "highest_NQR_line_MHz": 23.9}, "N": {"Vzz_1e21_V_per_m2": 0.49, "asymmetry": 0.81, "isotope": "14N", "quadrupole_coupling_size_MHz": 0.242, "highest_NQR_line_MHz": 0.23}}}, "ground_state": {"method": "r²SCAN", "program": "dft", "energy_above_hull_meV_per_atom": 35, "magnetic_order": "antiferromagnetic"}, "notes_on_the_results": {"notes": ["By Löwdin's projections, Ga's p orbital along the axis of Vzz holds 1.08 electrons, and the two across it 0.70 each on average. These counts move charge from anions to cations, so they compare only between sites with like neighbours, and to about 0.03 electron. In our tests such counts followed large changes of a gradient, but not always those of about 10%.", "At Mn and N, a coarser mesh of k-points may change the gradient by up to a quarter, or by 0.04 × 10²¹ V/m² where it is small.", "Where the asymmetry is near 1, Vzz's sign and axis say little.", "The remaining notes are on the crystal's structure and ground state.", "In its magnetic order, a distortion strains the crystal by up to 0.2% and shifts atoms by up to 0.05 Å, which is averaged out in the structure that is given."]}, "run_times": {"this_property": ["r²SCAN single point with electric field gradients, 2 runs (16 atoms, spin-polarised): 24 s (468 k-points) and 43 s (1,008 k-points) on 16 vCPUs (AMD EPYC).", "r²SCAN single point (16 atoms, 600 k-points, spin-polarised): 52 s on 16 vCPUs (AMD EPYC).", "Together these used 32 vCPU-minutes."]}}